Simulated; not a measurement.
{"formula": "Tl2SbOF5", "space_group": "I4mm", "property": "refractive index and optical absorption", "method": {"name": "r²SCAN+rVV10 by independent particles, moved to HSE06's gap, without excitons, local fields, phonons or spin–orbit coupling", "program": "dft", "known_error": "In our tests on 54 crystals with direct gaps over 1.2 eV, it missed the refractive index measured below the gap by 3% on average, while Abbe numbers were about a quarter too high, and absorption near the edge was often only half the measured."}, "notes": ["Local fields would lower the index and the absorption most for light polarised perpendicular to its layers. In our tests on four layered semiconductors, that index less the one within the layers was 0.2 to 0.6 too high, so a large birefringence may be half the real one, and a small one many times too small or of the wrong sign. If p, d or f levels of Tl and Sb form a band edge, spin–orbit coupling mixes them, which can shrink the spread between polarisations.", "The onsets share the error of HSE06's gap. In our tests on ten halides of Tl or Pb, HSE06 without spin–orbit coupling missed the measured gap by 0.3 eV on average, either way.", "In our tests on five halides of Tl or Pb, HSE06's gap with the coupling was 0.4 to 1.0 eV narrower than the measured one.", "Coordinates of k are in the reciprocal axes of the conventional cell.", "The remaining notes are on the crystal's structure and ground state.", "The gap of a halide in r²SCAN+rVV10 is typically 25 to 35% too narrow, by our tests.", "With spin–orbit coupling a gap in r²SCAN+rVV10 is usually too narrow, so it needn't be nearer the real one than the gap without."], "caution": "Some of these results are doubtful; see the notes after them.", "values": {"refractive_index_at_long_wavelengths": 1.77, "electronic_permittivity": 3.14, "refractive_index_at_589_nm": 1.81, "refractive_index_at_589_nm_by_polarisation": {"across c": 1.82, "along c": 1.79}, "birefringence_at_long_wavelengths": 0.027, "birefringence_at_589_nm": 0.037, "abbe_number": 28, "onset_of_direct_absorption_at_1_per_μm_eV": 4.24, "onset_above_band_gap_eV": 0.0, "onset_of_direct_absorption_at_10_per_μm_eV": 4.44, "direct_absorption_at_589_nm_per_μm": 0, "efficiency_of_an_ideal_solar_cell_0.5_μm_thick_by_direct_absorption_percent": 0.0}, "structure": {"cell": {"a": 5.787, "c": 9.482}, "sites": [["Tl", "4b", 0, 0.5, 0], ["Sb", "2a", 0, 0, 0.2429], ["O", "2a", 0, 0, 0.0478], ["F", "2a", 0, 0, 0.4503], ["F", "8c", 0.2348, 0.2348, 0.2687]], "relaxed_in": "r²SCAN+rVV10", "starting_structure": "a calculated one from the Alexandria database"}, "ground_state": {"method": "r²SCAN+rVV10", "program": "dft", "energy_above_hull_meV_per_atom": 51, "magnetic_order": "none"}, "notes_on_the_results": {"notes": ["Every transition is moved up by 0.85 eV, which makes the least direct gap 4.24 eV, as in HSE06. That is also its band gap.", "The transition across r²SCAN+rVV10's least direct gap, at the zone-boundary point k = (0.5, 0.5, 0), is allowed: its Kane energy 2|p|²/m is 1.69 eV, as a mean over polarisations (2.5 across c and 0.00 along c).", "Some polarisation reaches 1 per μm at 4.24 eV, and at 4.64 eV all of them do, a spread of 0.41 eV. By axis, it is first reached at 4.24 eV across c and 4.64 eV along c.", "Up to 11 eV, the mean ε₂, smoothed by 0.1 eV, has peaks of 1.4 at 5.0 eV, 3.5 at 6.8 eV and 4.5 at 8.5 eV.", "Spin–orbit coupling, which is left out, narrows the least direct gap by 0.15 eV, and may move the onsets by as much."]}, "run_times": {"this_property": ["HSE06 single point with band energies (9 atoms, 32 k-points, bands at 2 k-points): 18 s on 16 vCPUs (Intel Xeon).", "r²SCAN+rVV10 single point with independent-particle optics (9 atoms, 5×5×5 k-mesh, 74 bands, k·p interpolation between the k-points): 32 s on 4 vCPUs (Intel Xeon).", "r²SCAN+rVV10 single point with independent-particle optics (9 atoms, 5×5×5 k-mesh, 1 k-point for the optics, 17 empty bands): 20 s on 4 vCPUs (Intel Xeon).", "Together these used 8.3 vCPU-minutes."]}}